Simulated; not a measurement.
{"series": "Impurities in place of the oxide's cation in the middle of the oxide, in a stack of amorphous SiO₂ between TiN(001) electrodes with 1.7 more O per nm², by the element", "what_changes": "the element", "about": "These values are gathered from the members' own records, and the series may have further members that aren't given here. A pair of members is compared in the methods that have both. The methods disagree on it if two put it in opposite orders, each by more than any stated margin, and it's otherwise too close to tell if one is within that margin. Signs are counted likewise. A percentage is null where the mean size is within the margin. Agreement between methods doesn't show that they're right.", "quantities": [{"quantity": "the formation energy at the electrode's Fermi level, with atoms from their elements, in eV", "methods_and_checks": ["Plane-wave PAW DFT, with waves that fade out about a cutoff of 510 eV and end at 561, a shifted 2×2×1 k-mesh and 0.2 eV of Gaussian smearing, extrapolated to none. The meta-GGA r²SCAN relaxed all the atoms, and so did the screened hybrid HSE06 for a defect that was put over 3.5 Å into the oxide. The other values, with the meta-GGA LAK's and the GGA PBEsol's, are single points on r²SCAN's structures. Each functional's last run had a search for lower electronic states, and a free spin unless a note says otherwise. A hybrid gives the oxide the widest gap of these, and is the least suited to the metal. Against 10 measured barriers for electrons, in stacks with stoichiometric interfaces, HSE06 was 1.34 eV off on average (42% of their size), mostly too low. That failed our check, as it did no better between like cases than predicting no change. Against 8 measured barriers for electrons, in stacks with oxidised interfaces, HSE06 was 0.80 eV off on average (25% of their size), mostly too low. That failed our check, as it did no better between like cases than predicting no change. A defect's shift of the barrier had the measured sign in 9 of 9 cases in HSE06, as a median over sites, though 7 of those medians were under 0.1 eV. No formation energy or size of a shift was checked. The cell is neutral, so any charge on the defect comes from the electrodes, whose Fermi level sets it. Every value is for this cell's 8.6 × 10¹³ defects per cm², with no correction to a lone defect. Inside the oxide that density favours smaller charges, lowers a positive defect's levels and raises a negative one's. No value has vibrations or temperature. The site lies 10.4 Å from the electrode's outer plane at interface 2, in the amorphous SiO₂, where Si178 had four O."], "members": [{"member": "Al", "note": "Its charge state is −1 in HSE06, LAK and r²SCAN. By a continuum model that is good to about a factor of two, with a charge of −1 its periodic copies raise the formation energy by roughly 0.3 eV, against a lone defect's between the same electrodes.", "HSE06": 0.25, "LAK": -0.04, "r²SCAN": 0.19}, {"member": "La", "note": "In r²SCAN O183 has left its site, 8.9 Å from the electrode's outer plane at interface 2, in the amorphous SiO₂, for a place 3.3 Å away and 6.1 Å from the electrode's outer plane at interface 2, in the amorphous SiO₂. So the values are of the defect together with that rearrangement. In HSE06 and r²SCAN the bonding also changed over 5 Å from the defect (Si141–O244), which is particular to this model, and the bands' shifts include that dipole. Atoms there moved by up to 1.0 Å, so in another cell the energy could differ by half an eV or more.", "HSE06": -0.89, "LAK": -1.5, "r²SCAN": -1.06}], "agreement": {"margin": 0.05, "all methods": {"on_each_member's_sign": {"agree": 1, "disagree": 0, "too_close_to_tell": 1}, "on_each_pair's_order": {"agree": 1, "disagree": 0}}, "LAK against HSE06": {"on_each_member's_sign": {"agree": 1, "disagree": 0, "too_close_to_tell": 1}, "on_each_pair's_order": {"agree": 1, "disagree": 0}, "mean_difference": -0.45, "mean_absolute_difference_as_percent_of_the_mean_size": 78.9, "mean_absolute_difference_in_changes_between_members_as_percent_of_their_mean_size": 28.1}, "r²SCAN against HSE06": {"on_each_member's_sign": {"agree": 2, "disagree": 0}, "on_each_pair's_order": {"agree": 1, "disagree": 0}, "mean_difference": -0.115, "mean_absolute_difference_as_percent_of_the_mean_size": 20.2, "mean_absolute_difference_in_changes_between_members_as_percent_of_their_mean_size": 9.6}}}]}